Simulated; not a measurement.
{"formula": "Nb2PdS6", "space_group": "C2/m", "property": "dilute substitutional solute", "of": {"solute": "F", "on_the_site_of": "S"}, "method": {"name": "r²SCAN+rVV10 supercell, relaxed in a fixed cell and corrected for its strain", "program": "dft", "known_error": "In pure non-magnetic metals, plain r²SCAN missed 22 measured heats of solution by 0.13 eV on average and up to 0.5, 32 changes of volume by 0.6 Å³ and up to 3.8, with transition metals' the worst, and 18 bindings with a vacancy by 0.07 eV and up to 0.2, and all three heats at saturation were 0.3 to 0.7 eV too high; no compound was checked."}, "notes": ["One atom of F took the place of one of S in a supercell of 54 atoms that repeats every 9.8 Å, and the atoms were relaxed in the fixed cell. Each of three unlike sites was calculated.", "An element's sites are numbered in the order in which the structure lists them."], "values": {"replaces": "S", "site": ["S", "4i", 0.34, 0, 0.4596], "heat_of_solution_from_its_element_eV": -2.89, "chemical_potential_of_the_replaced_atom_for_that_heat_from_its_element_eV": -0.32, "heat_of_solution_at_saturation_eV": 0.53, "change_of_volume_Å3_per_solute_atom": -4.0}, "structure": {"cell": {"a": 11.886, "b": 3.28, "c": 9.978, "beta": 115.8}, "sites": [["Pd", "2a", 0, 0, 0], ["Nb", "4i", 0.3157, 0, 0.7076], ["S", "4i", 0.0114, 0, 0.2402], ["S", "4i", 0.2174, 0, 0.1263], ["S", "4i", 0.34, 0, 0.4596]], "relaxed_in": "r²SCAN+rVV10", "starting_structure": "a calculated one from the Materials Project"}, "ground_state": {"method": "r²SCAN+rVV10", "program": "dft", "energy_above_hull_meV_per_atom": 0, "magnetic_order": "none"}, "notes_on_the_results": {"notes": ["Its heat of solution on S3 is −2.89 eV, counted from F₂ molecules, so dissolving it gives off heat. That is for the growth of the host that favours the solute most, with a chemical potential, counted from the element at 0 K, of −0.32 eV for S, in equilibrium with solid Nb₂Pd₃S₈ (structure by analogy) and solid PdNb₄S₈ (structure by analogy). The heat would be −2.26 eV on S1 and −2.07 eV on S2. At saturation the heat on S3 is 0.53 eV, with chemical potentials, counted from the elements at 0 K, of −3.42 eV for F and −0.32 eV for S, in equilibrium with solid Nb₂Pd₃S₈ (structure by analogy), solid NbF₅ from the Materials Project and solid PdNb₄S₈ (structure by analogy). That heat depends on how stable solid Nb₂Pd₃S₈ and solid PdNb₄S₈ really are, for which only a predicted structure was used. The higher the heat at saturation, the less dissolves there. The other elements' sites weren't calculated, and may be cheaper.", "With the F on S3, relaxing moves the nearest atoms: 3 Nb by 0.02 Å outwards. The F ends 0.45 Å off the site, and as nearest neighbours has 3 Nb at 2.26 to 2.55 Å. By the cell's stress and the host's bulk modulus, each atom of F would shrink the crystal by 4.0 Å³, or 21% of a mean atom's volume. This state has no moments, and no run started with one on the solute.", "On S1 the F would change the volume by −3.0 Å³, and has 2 Nb at 2.24 Å and 1 Pd at 2.31 Å. On S2 it would change the volume by −3.1 Å³, and has 1 Pd at 2.23 Å and 2 Nb at 2.25 Å.", "No site between the atoms was calculated. Each cell was relaxed again after the F had been pushed 0.3 Å off its place, so that no symmetry could hold it. That gained no more than 0.02 eV. A lower form may still have been missed. Zero-point motion and the entropy of vibrations are left out."]}, "run_times": {"this_property": ["Choice of a supercell: 2 s on 16 vCPUs (Intel Xeon).", "r²SCAN+rVV10 single point, 9 runs: from 11 s (9 atoms, 900 k-points) to 2.2 min (54 atoms, 150 k-points) on 16 vCPUs (AMD EPYC), summing to 8.4 min.", "r²SCAN+rVV10 relaxation in a fixed cell, 9 runs (54 atoms, 16 k-points): from 30 s (5 steps) to 78 s (7 steps) on 16 vCPUs (AMD EPYC), summing to 6.2 min.", "Together these used 3.9 vCPU-hours.", "Its runs, timed or not, include those on the perfect crystal, but not any shared ones behind its elements' energies and its competing phases."]}}